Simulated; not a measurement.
{"material": "amorphous Mg₀.₈La₀.₂O₁.₁ on 4H-SiC", "family": "amorphous insulators on GaN and silicon carbide", "design": {"channel": "4H-SiC", "host": "Mg", "guest": "La", "share": 0.2, "nitrogen": 0}, "what": "one cell of amorphous Mg₀.₈La₀.₂O₁.₁", "formula": "La12Mg48O66", "method": "Quenched from the melt with the learned potential PET-MAD, which also gave the vibrations, and relaxed with its cell in r²SCAN (our DFT code). The gap with vibrations is from one snapshot, so its difference from the gap at rest is noisy. A gap is at Γ. It passes over one filled level for every 20 anions, and up to as many empty ones that are spread over fewer than ten atoms. The optical permittivity is from r²SCAN in VASP.", "check_against_measurements": {"summary": "Barriers for holes were compared with 18 photoemission values from three groups, mostly of simple oxides on GaN. A change of insulator within one group's values was 0.63 eV off, against 1.03 eV for predicting no change, but among the metal oxides alone it was hardly better than predicting no change. Barriers for electrons failed the same check (1.6 eV off, no better than no change), and oxynitrides, the interface's own dipole and the other properties are unchecked.", "properties": {"barrier for holes": {"bar": "missed, with an error in a change of 0.63 eV, where 0.5 was allowed and predicting no change gives 1.03", "least_change_taken_as_resolved": "0.65 eV"}}, "failed": {"barrier for electrons": "an error in a change of 1.63 eV, against a bar of 0.50 and 1.60 for predicting no change"}}, "known_limit": "Against 12 measured cases on GaN and SiC, ten of this method's conduction edges were within about 0.8 eV, as often high as low. MgO's was about 3 eV too low, and that of an oxide of Al and Ti 1.5 eV too high. So a change in the barrier for electrons between insulators was no better than predicting none.", "caveats": ["By our own rule, a cell is partly crystallised if its cations' strongest Bragg peak is over half a perfect crystal's. Glassy ones have 0.15 to 0.4 of it, and some lie between.", "The hybrid's gaps of these glasses can miss those of real films by about 2 eV either way. Silica's is 9.9 eV against a measured 8.9 (Afanas'ev and Stesmans, 2000), and MgO's barriers on GaN are 2.3 eV for holes and 0.1 for electrons, against a measured 1.2 and 2.8 (Supardan and colleagues, 2019)."], "quench_ps": 14.1, "partly_crystallised": false, "density_g_cm3": 3.905, "optical_permittivity_zz": 3.255, "gap_ev": {"r2scan": 3.51, "hse06": 4.462, "dielectric_dependent_pbe0": 5.705, "dielectric_dependent_pbe0_with_vibrations": 5.387}, "cations": {"La": {"anions_around": 6.75, "median_bond_angstrom": 2.487}, "Mg": {"anions_around": 4.583, "median_bond_angstrom": 2.019}}, "largest_force_left_ev_angstrom": 0.067, "structure_from_learned_potential": {"lattice_angstrom": [[11.854, 0.0, 0.0], [0.0, 11.854, 0.0], [0.0, 0.0, 11.854]], "sites_fractional": [["La", 0.1557, 0.3891, 0.239], ["Mg", 0.6804, 0.3214, 0.6043], ["O", 0.4647, 0.5383, 0.8287], ["O", 0.9355, 0.9585, 0.8047], ["Mg", 0.59, 0.8277, 0.7899], ["La", 0.6795, 0.2395, 0.3279], ["O", 0.8151, 0.2812, 0.6838], ["Mg", 0.5952, 0.0373, 0.1832], ["Mg", 0.422, 0.3962, 0.2066], ["O", 0.6754, 0.0052, 0.0372], ["O", 0.3311, 0.1293, 0.7671], ["O", 0.2662, 0.7785, 0.7931], ["Mg", 0.7157, 0.686, 0.0396], ["O", 0.7736, 0.8671, 0.4544], ["La", 0.9656, 0.2594, 0.5539], ["O", 0.9243, 0.462, 0.5116], ["La", 0.3419, 0.1752, 0.9609], ["O", 0.8732, 0.789, 0.1992], ["Mg", 0.4155, 0.73, 0.5438], ["Mg", 0.4966, 0.8808, 0.3337], ["O", 0.8119, 0.6503, 0.6106], ["O", 0.7505, 0.073, 0.2473], ["Mg", 0.8095, 0.0321, 0.7067], ["O", 0.2227, 0.0515, 0.2354], ["O", 0.576, 0.6281, 0.1431], ["O", 0.458, 0.6669, 0.3842], ["O", 0.3914, 0.8324, 0.2094], ["Mg", 0.6463, 0.8475, 0.5673], ["Mg", 0.2429, 0.8933, 0.2038], ["Mg", 0.0454, 0.5511, 0.8712], ["Mg", 0.0178, 0.5504, 0.4064], ["Mg", 0.0104, 0.8398, 0.2846], ["O", 0.4635, 0.4311, 0.0513], ["O", 0.3412, 0.2755, 0.2849], ["O", 0.4908, 0.9419, 0.8546], ["La", 0.2038, 0.7454, 0.9719], ["Mg", 0.091, 0.2704, 0.0073], ["Mg", 0.7484, 0.785, 0.3149], ["O", 0.7513, 0.6229, 0.3417], ["Mg", 0.7785, 0.5451, 0.4838], ["Mg", 0.5194, 0.398, 0.4555], ["O", 0.8227, 0.3099, 0.9251], ["Mg", 0.4048, 0.6631, 0.1935], ["Mg", 0.1588, 0.7296, 0.4404], ["Mg", 0.171, 0.7148, 0.6671], ["O", 0.9153, 0.9966, 0.058], ["O", 0.506, 0.0694, 0.318], ["Mg", 0.5163, 0.3854, 0.8976], ["O", 0.1686, 0.8454, 0.3346], ["Mg", 0.8105, 0.9708, 0.9258], ["O", 0.5932, 0.3593, 0.7367], ["Mg", 0.6991, 0.2576, 0.8251], ["O", 0.101, 0.5449, 0.6985], ["Mg", 0.5884, 0.0674, 0.9093], ["O", 0.1088, 0.8686, 0.1085], ["O", 0.0131, 0.7808, 0.6398], ["Mg", 0.3375, 0.6204, 0.785], ["O", 0.8814, 0.5397, 0.8114], ["Mg", 0.513, 0.5927, 0.98], ["O", 0.9094, 0.0422, 0.5725], ["La", 0.5034, 0.8541, 0.0436], ["O", 0.2554, 0.8204, 0.5492], ["O", 0.5439, 0.7385, 0.6556], ["O", 0.1775, 0.5621, 0.4378], ["Mg", 0.183, 0.4035, 0.7921], ["La", 0.1737, 0.0114, 0.4273], ["O", 0.1392, 0.1137, 0.9663], ["Mg", 0.193, 0.1694, 0.6794], ["La", 0.872, 0.7529, 0.794], ["O", 0.6476, 0.465, 0.5338], ["O", 0.3623, 0.4105, 0.4901], ["Mg", 0.2239, 0.4875, 0.5801], ["O", 0.7996, 0.553, 0.0878], ["O", 0.3249, 0.1289, 0.5255], ["O", 0.3173, 0.6154, 0.6238], ["O", 0.5365, 0.2194, 0.8968], ["O", 0.3814, 0.6896, 0.0269], ["O", 0.0112, 0.2153, 0.147], ["O", 0.1152, 0.2334, 0.4023], ["O", 0.6046, 0.723, 0.9158], ["O", 0.2277, 0.3346, 0.0689], ["O", 0.5589, 0.4271, 0.299], ["Mg", 0.8114, 0.4722, 0.9464], ["Mg", 0.0119, 0.942, 0.6552], ["O", 0.1532, 0.0095, 0.6857], ["Mg", 0.3369, 0.5483, 0.3943], ["Mg", 0.4821, 0.0853, 0.4773], ["Mg", 0.9565, 0.82, 0.0482], ["O", 0.5015, 0.9163, 0.5033], ["O", 0.7245, 0.8861, 0.7119], ["O", 0.3163, 0.5243, 0.2318], ["Mg", 0.7833, 0.9315, 0.1478], ["Mg", 0.933, 0.3103, 0.8074], ["O", 0.7389, 0.0969, 0.8402], ["O", 0.807, 0.811, 0.9735], ["O", 0.0034, 0.5028, 0.2533], ["O", 0.6317, 0.8678, 0.2249], ["O", 0.0178, 0.7058, 0.9332], ["Mg", 0.8471, 0.0213, 0.4163], ["O", 0.7007, 0.3047, 0.1538], ["Mg", 0.3717, 0.1221, 0.232], ["Mg", 0.3092, 0.4533, 0.9876], ["La", 0.3403, 0.94, 0.6985], ["Mg", 0.0608, 0.0654, 0.8321], ["O", 0.0526, 0.3844, 0.8944], ["O", 0.9916, 0.7146, 0.4019], ["Mg", 0.6433, 0.4569, 0.11], ["O", 0.449, 0.0619, 0.0908], ["Mg", 0.8929, 0.7658, 0.521], ["O", 0.8577, 0.2044, 0.4009], ["Mg", 0.8757, 0.6014, 0.2211], ["La", 0.6279, 0.5615, 0.7319], ["Mg", 0.5929, 0.5903, 0.3085], ["La", 0.4157, 0.2848, 0.6826], ["O", 0.6493, 0.4849, 0.9354], ["O", 0.9917, 0.0048, 0.3309], ["O", 0.2135, 0.33, 0.6408], ["O", 0.5658, 0.2357, 0.5127], ["O", 0.0384, 0.2021, 0.7396], ["La", 0.8193, 0.1834, 0.0691], ["O", 0.3333, 0.3481, 0.8534], ["Mg", 0.2808, 0.2689, 0.4418], ["O", 0.2177, 0.5569, 0.8959], ["Mg", 0.9916, 0.1707, 0.3031], ["Mg", 0.0761, 0.0434, 0.1085], ["Mg", 0.9399, 0.5431, 0.6546]]}, "structure_after_r2scan": {"lattice_angstrom": [[11.688, 0.069, 0.27], [0.069, 11.595, 0.255], [0.27, 0.255, 12.216]], "sites_fractional": [["La", 0.153, 0.3814, 0.2235], ["Mg", 0.6874, 0.316, 0.5943], ["O", 0.4592, 0.5003, 0.8445], ["O", 0.9384, 0.959, 0.8039], ["Mg", 0.5895, 0.8419, 0.7886], ["La", 0.6704, 0.242, 0.3279], ["O", 0.8149, 0.2377, 0.6738], ["Mg", 0.594, 0.0419, 0.1931], ["Mg", 0.4217, 0.4021, 0.213], ["O", 0.681, 0.0134, 0.0492], ["O", 0.3623, 0.1338, 0.7341], ["O", 0.2703, 0.7706, 0.7922], ["Mg", 0.7198, 0.6615, 0.0211], ["O", 0.7616, 0.8773, 0.4526], ["La", 0.9772, 0.2786, 0.5447], ["O", 0.93, 0.4763, 0.5227], ["La", 0.3372, 0.1419, 0.9344], ["O", 0.8791, 0.7891, 0.2054], ["Mg", 0.4117, 0.7053, 0.559], ["Mg", 0.4864, 0.8441, 0.3443], ["O", 0.7992, 0.661, 0.6147], ["O", 0.7574, 0.0825, 0.2445], ["Mg", 0.8184, 0.033, 0.6997], ["O", 0.2236, 0.0552, 0.2186], ["O", 0.5783, 0.6353, 0.1348], ["O", 0.4652, 0.6733, 0.4], ["O", 0.3947, 0.8179, 0.2084], ["Mg", 0.6342, 0.8594, 0.5632], ["Mg", 0.2467, 0.8893, 0.2064], ["Mg", 0.0537, 0.5487, 0.8738], ["Mg", 0.0225, 0.5682, 0.4081], ["Mg", 0.0152, 0.839, 0.2851], ["O", 0.4666, 0.4314, 0.0583], ["O", 0.3238, 0.2862, 0.2879], ["O", 0.4866, 0.945, 0.8737], ["La", 0.2047, 0.7502, 0.9702], ["Mg", 0.0973, 0.2676, 0.0018], ["Mg", 0.756, 0.7884, 0.3247], ["O", 0.7505, 0.6217, 0.3397], ["Mg", 0.7808, 0.5616, 0.4878], ["Mg", 0.5229, 0.4142, 0.4564], ["O", 0.7932, 0.2997, 0.9097], ["Mg", 0.3998, 0.6546, 0.1652], ["Mg", 0.1441, 0.7497, 0.4662], ["Mg", 0.1818, 0.6937, 0.6799], ["O", 0.919, 0.9964, 0.0546], ["O", 0.5065, 0.1174, 0.3076], ["Mg", 0.5581, 0.3766, 0.9274], ["O", 0.1724, 0.8513, 0.3441], ["Mg", 0.8137, 0.9738, 0.9331], ["O", 0.6188, 0.3656, 0.7356], ["Mg", 0.6936, 0.2327, 0.8058], ["O", 0.1042, 0.5265, 0.7093], ["Mg", 0.5843, 0.0694, 0.9297], ["O", 0.11, 0.86, 0.1201], ["O", 0.0173, 0.754, 0.654], ["Mg", 0.3435, 0.6109, 0.8044], ["O", 0.8744, 0.551, 0.8084], ["Mg", 0.5147, 0.5885, 0.9721], ["O", 0.9358, 0.9919, 0.5623], ["La", 0.5248, 0.851, 0.0539], ["O", 0.2591, 0.8033, 0.5647], ["O", 0.5249, 0.7582, 0.6641], ["O", 0.1767, 0.5852, 0.4584], ["Mg", 0.1399, 0.361, 0.767], ["La", 0.1623, 0.0333, 0.4039], ["O", 0.1357, 0.1053, 0.963], ["Mg", 0.2185, 0.1591, 0.6552], ["La", 0.8611, 0.7575, 0.8074], ["O", 0.6505, 0.4712, 0.5354], ["O", 0.3624, 0.4267, 0.4817], ["Mg", 0.227, 0.4863, 0.5808], ["O", 0.8127, 0.5397, 0.0911], ["O", 0.3036, 0.1244, 0.5065], ["O", 0.3308, 0.5853, 0.6515], ["O", 0.5273, 0.2219, 0.8874], ["O", 0.3928, 0.7003, 0.0099], ["O", 0.0063, 0.2233, 0.143], ["O", 0.0957, 0.2426, 0.3852], ["O", 0.6237, 0.7133, 0.8885], ["O", 0.2383, 0.3134, 0.0636], ["O", 0.56, 0.4377, 0.2967], ["Mg", 0.8279, 0.46, 0.9474], ["Mg", 0.0373, 0.9209, 0.6679], ["O", 0.1662, 0.0056, 0.7072], ["Mg", 0.3282, 0.5651, 0.386], ["Mg", 0.4693, 0.099, 0.4659], ["Mg", 0.9556, 0.8166, 0.054], ["O", 0.4938, 0.9287, 0.4929], ["O", 0.7266, 0.8877, 0.6945], ["O", 0.3121, 0.532, 0.2343], ["Mg", 0.7878, 0.9342, 0.1561], ["Mg", 0.9159, 0.2959, 0.8022], ["O", 0.7263, 0.0734, 0.8357], ["O", 0.7991, 0.8102, 0.9878], ["O", 0.0096, 0.5152, 0.2643], ["O", 0.6297, 0.8698, 0.2399], ["O", 0.016, 0.7091, 0.934], ["Mg", 0.8509, 0.021, 0.421], ["O", 0.6897, 0.3022, 0.1487], ["Mg", 0.3676, 0.1419, 0.2143], ["Mg", 0.3168, 0.4292, 0.9655], ["La", 0.3538, 0.9282, 0.6834], ["Mg", 0.0649, 0.0672, 0.8287], ["O", 0.0201, 0.3794, 0.9023], ["O", 0.98, 0.7336, 0.4208], ["Mg", 0.6467, 0.4623, 0.1222], ["O", 0.4526, 0.0614, 0.0857], ["Mg", 0.8834, 0.801, 0.5404], ["O", 0.8482, 0.2025, 0.4187], ["Mg", 0.8747, 0.6007, 0.2191], ["La", 0.6458, 0.5673, 0.7351], ["Mg", 0.5928, 0.6036, 0.3022], ["La", 0.4249, 0.3248, 0.7059], ["O", 0.6634, 0.5006, 0.9498], ["O", 0.9851, 0.0114, 0.3113], ["O", 0.1949, 0.3208, 0.6033], ["O", 0.5608, 0.2453, 0.5127], ["O", 0.0483, 0.2153, 0.7406], ["La", 0.8193, 0.1878, 0.0698], ["O", 0.2826, 0.3251, 0.8405], ["Mg", 0.2762, 0.2858, 0.4473], ["O", 0.2176, 0.5598, 0.919], ["Mg", 0.9662, 0.1811, 0.2965], ["Mg", 0.0733, 0.0413, 0.1152], ["Mg", 0.9508, 0.5747, 0.6535]]}, "run_times": ["r²SCAN and HSE06 on the channel's crystal in our DFT code (8 atoms): 8 s on 16 vCPUs (Intel Xeon).", "melt, quench and vibrations of the glass with PET-MAD, 6 runs (126 atoms): 1,002 to 2,464 s each on 4 vCPUs (AMD EPYC, Intel Xeon).", "r²SCAN relaxation of the glass in our DFT code, 6 runs (126 atoms): 178 to 383 s each on 16 vCPUs (AMD EPYC, Intel Xeon).", "levels of the glass in our DFT code, once with HSE06 and twice with dielectric-dependent PBE0, 6 runs (126 atoms): 284 to 640 s each on 16 vCPUs (AMD EPYC, Intel Xeon).", "melt and quench of the insulator on the channel with PET-MAD, 10 runs (285 atoms): 657 to 2,538 s each on 16 vCPUs (AMD EPYC, Intel Xeon).", "r²SCAN relaxation of the stack in our DFT code, 10 runs (381 atoms): 284 to 684 s each on 16 vCPUs (Intel Xeon)."]}